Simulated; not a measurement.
{"series": "dissociative adsorption, as the crystal changes (reaction: GeH₃CH₃(g) → GeH₂CH₃* + H*; face: (110); cover of the other sites: H; site: two bonded surface atoms)", "what_changes": "the crystal", "about": "These values are gathered from the members' own records, and the series may have further members that aren't given here. A pair of members is compared in the methods that have both. The methods disagree on it if two put it in opposite orders, each by more than any stated margin, and it's otherwise too close to tell if one is within that margin. Signs are counted likewise. A percentage is null where the mean size is within the margin. Agreement between methods doesn't show that they're right.", "quantities": [{"quantity": "the barrier from the lowest earlier minimum on the surface to the saddle, in eV", "methods_and_checks": ["Plane-wave PAW DFT on slabs in the DFT code, with no zero-point terms. A learned potential proposed the structures, r²SCAN+rVV10 converged them, and any other method is a single point on those. This sort of step missed our check against measurements. Against 3 measured activation energies of hydrides' and HCl's sticking on Si(001) and Ge(001), with zero-point terms added and the lowest of our mechanisms for each, r²SCAN+rVV10 was off by 0.33 eV on average (98% of their mean size), and too low in each. On the same structures the error was 0.26 eV (77%) in HSE06-D3(BJ), 0.21 eV (62%) in rev-vdW-DF2, 0.19 eV (57%) in RPBE. An apparent activation energy of sticking is only a rough measure of the saddle's energy from the gas. RPBE has no dispersion term, so can put a state that dispersion binds, as it does a large adsorbed molecule, far too high. The methods' agreement is therefore also counted without it. A value “on a cluster” is a hybrid's on the slab, corrected to the named method on a cluster that is cut from it, and so isn't independent of that hybrid's."], "members": [{"member": "Ge, at two bonded surface atoms (bare Ge and bare Ge)", "r²SCAN+rVV10": 0.75, "HSE06-D3(BJ)": 0.79, "rev-vdW-DF2": 0.84, "RPBE": 0.82, "ωB97M-V on a cluster": 0.9}, {"member": "Si, at two bonded surface atoms (bare Si and bare Si)", "r²SCAN+rVV10": 0.42, "CCSD(T) on a cluster": 0.51, "HSE06-D3(BJ)": 0.41, "rev-vdW-DF2": 0.44, "RPBE": 0.38, "ωB97M-V on a cluster": 0.52}], "agreement": {"margin": 0.03, "all methods but RPBE and ωB97M-V on a cluster and CCSD(T) on a cluster": {"on_each_member's_sign": {"agree": 2, "disagree": 0}, "on_each_pair's_order": {"agree": 1, "disagree": 0}}, "all methods": {"on_each_member's_sign": {"agree": 2, "disagree": 0}, "on_each_pair's_order": {"agree": 1, "disagree": 0}}, "HSE06-D3(BJ) against r²SCAN+rVV10": {"on_each_member's_sign": {"agree": 2, "disagree": 0}, "on_each_pair's_order": {"agree": 1, "disagree": 0}, "mean_difference": 0.015, "mean_absolute_difference_as_percent_of_the_mean_size": 4.3, "mean_absolute_difference_in_changes_between_members_as_percent_of_their_mean_size": 15.2}, "rev-vdW-DF2 against r²SCAN+rVV10": {"on_each_member's_sign": {"agree": 2, "disagree": 0}, "on_each_pair's_order": {"agree": 1, "disagree": 0}, "mean_difference": 0.055, "mean_absolute_difference_as_percent_of_the_mean_size": 9.4, "mean_absolute_difference_in_changes_between_members_as_percent_of_their_mean_size": 21.2}, "RPBE against r²SCAN+rVV10": {"on_each_member's_sign": {"agree": 2, "disagree": 0}, "on_each_pair's_order": {"agree": 1, "disagree": 0}, "mean_difference": 0.015, "mean_absolute_difference_as_percent_of_the_mean_size": 9.4, "mean_absolute_difference_in_changes_between_members_as_percent_of_their_mean_size": 33.3}, "ωB97M-V on a cluster against r²SCAN+rVV10": {"on_each_member's_sign": {"agree": 2, "disagree": 0}, "on_each_pair's_order": {"agree": 1, "disagree": 0}, "mean_difference": 0.125, "mean_absolute_difference_as_percent_of_the_mean_size": 21.4, "mean_absolute_difference_in_changes_between_members_as_percent_of_their_mean_size": 15.2}}}, {"quantity": "the largest rise on the whole way from the reactants to the products, any desorption included, in eV", "methods_and_checks": ["Plane-wave PAW DFT on slabs in the DFT code, with no zero-point terms. A learned potential proposed the structures, r²SCAN+rVV10 converged them, and any other method is a single point on those. This sort of step missed our check against measurements. Against 3 measured activation energies of hydrides' and HCl's sticking on Si(001) and Ge(001), with zero-point terms added and the lowest of our mechanisms for each, r²SCAN+rVV10 was off by 0.33 eV on average (98% of their mean size), and too low in each. On the same structures the error was 0.26 eV (77%) in HSE06-D3(BJ), 0.21 eV (62%) in rev-vdW-DF2, 0.19 eV (57%) in RPBE. An apparent activation energy of sticking is only a rough measure of the saddle's energy from the gas. RPBE has no dispersion term, so can put a state that dispersion binds, as it does a large adsorbed molecule, far too high. The methods' agreement is therefore also counted without it. A value “on a cluster” is a hybrid's on the slab, corrected to the named method on a cluster that is cut from it, and so isn't independent of that hybrid's."], "members": [{"member": "Ge, at two bonded surface atoms (bare Ge and bare Ge)", "r²SCAN+rVV10": 0.75, "HSE06-D3(BJ)": 0.79, "rev-vdW-DF2": 0.84, "RPBE": 0.99, "ωB97M-V on a cluster": 0.9}, {"member": "Si, at two bonded surface atoms (bare Si and bare Si)", "r²SCAN+rVV10": 0.42, "CCSD(T) on a cluster": 0.51, "HSE06-D3(BJ)": 0.41, "rev-vdW-DF2": 0.44, "RPBE": 0.45, "ωB97M-V on a cluster": 0.52}], "agreement": {"margin": 0.03, "all methods but RPBE and ωB97M-V on a cluster and CCSD(T) on a cluster": {"on_each_member's_sign": {"agree": 2, "disagree": 0}, "on_each_pair's_order": {"agree": 1, "disagree": 0}}, "all methods": {"on_each_member's_sign": {"agree": 2, "disagree": 0}, "on_each_pair's_order": {"agree": 1, "disagree": 0}}, "HSE06-D3(BJ) against r²SCAN+rVV10": {"on_each_member's_sign": {"agree": 2, "disagree": 0}, "on_each_pair's_order": {"agree": 1, "disagree": 0}, "mean_difference": 0.015, "mean_absolute_difference_as_percent_of_the_mean_size": 4.3, "mean_absolute_difference_in_changes_between_members_as_percent_of_their_mean_size": 15.2}, "rev-vdW-DF2 against r²SCAN+rVV10": {"on_each_member's_sign": {"agree": 2, "disagree": 0}, "on_each_pair's_order": {"agree": 1, "disagree": 0}, "mean_difference": 0.055, "mean_absolute_difference_as_percent_of_the_mean_size": 9.4, "mean_absolute_difference_in_changes_between_members_as_percent_of_their_mean_size": 21.2}, "RPBE against r²SCAN+rVV10": {"on_each_member's_sign": {"agree": 2, "disagree": 0}, "on_each_pair's_order": {"agree": 1, "disagree": 0}, "mean_difference": 0.135, "mean_absolute_difference_as_percent_of_the_mean_size": 23.1, "mean_absolute_difference_in_changes_between_members_as_percent_of_their_mean_size": 63.6}, "ωB97M-V on a cluster against r²SCAN+rVV10": {"on_each_member's_sign": {"agree": 2, "disagree": 0}, "on_each_pair's_order": {"agree": 1, "disagree": 0}, "mean_difference": 0.125, "mean_absolute_difference_as_percent_of_the_mean_size": 21.4, "mean_absolute_difference_in_changes_between_members_as_percent_of_their_mean_size": 15.2}}}, {"quantity": "the saddle's energy from the gas, in eV", "methods_and_checks": ["Plane-wave PAW DFT on slabs in the DFT code, with no zero-point terms. A learned potential proposed the structures, r²SCAN+rVV10 converged them, and any other method is a single point on those. This sort of step missed our check against measurements. Against 3 measured activation energies of hydrides' and HCl's sticking on Si(001) and Ge(001), with zero-point terms added and the lowest of our mechanisms for each, r²SCAN+rVV10 was off by 0.33 eV on average (98% of their mean size), and too low in each. On the same structures the error was 0.26 eV (77%) in HSE06-D3(BJ), 0.21 eV (62%) in rev-vdW-DF2, 0.19 eV (57%) in RPBE. An apparent activation energy of sticking is only a rough measure of the saddle's energy from the gas. RPBE has no dispersion term, so can put a state that dispersion binds, as it does a large adsorbed molecule, far too high. The methods' agreement is therefore also counted without it. A value “on a cluster” is a hybrid's on the slab, corrected to the named method on a cluster that is cut from it, and so isn't independent of that hybrid's."], "members": [{"member": "Ge, at two bonded surface atoms (bare Ge and bare Ge)", "r²SCAN+rVV10": 0.28, "HSE06-D3(BJ)": 0.2, "rev-vdW-DF2": 0.46, "RPBE": 0.99, "ωB97M-V on a cluster": 0.38}, {"member": "Si, at two bonded surface atoms (bare Si and bare Si)", "r²SCAN+rVV10": -0.15, "CCSD(T) on a cluster": -0.01, "HSE06-D3(BJ)": -0.25, "rev-vdW-DF2": -0.08, "RPBE": 0.45, "ωB97M-V on a cluster": -0.08}], "agreement": {"margin": 0.03, "all methods but RPBE and ωB97M-V on a cluster and CCSD(T) on a cluster": {"on_each_member's_sign": {"agree": 2, "disagree": 0}, "on_each_pair's_order": {"agree": 1, "disagree": 0}}, "all methods": {"on_each_member's_sign": {"agree": 1, "disagree": 1}, "on_each_pair's_order": {"agree": 1, "disagree": 0}}, "HSE06-D3(BJ) against r²SCAN+rVV10": {"on_each_member's_sign": {"agree": 2, "disagree": 0}, "on_each_pair's_order": {"agree": 1, "disagree": 0}, "mean_difference": -0.09, "mean_absolute_difference_as_percent_of_the_mean_size": 41.9, "mean_absolute_difference_in_changes_between_members_as_percent_of_their_mean_size": 4.7}, "rev-vdW-DF2 against r²SCAN+rVV10": {"on_each_member's_sign": {"agree": 2, "disagree": 0}, "on_each_pair's_order": {"agree": 1, "disagree": 0}, "mean_difference": 0.125, "mean_absolute_difference_as_percent_of_the_mean_size": 58.1, "mean_absolute_difference_in_changes_between_members_as_percent_of_their_mean_size": 25.6}, "RPBE against r²SCAN+rVV10": {"on_each_member's_sign": {"agree": 1, "disagree": 1}, "on_each_pair's_order": {"agree": 1, "disagree": 0}, "mean_difference": 0.655, "mean_absolute_difference_as_percent_of_the_mean_size": 304.7, "mean_absolute_difference_in_changes_between_members_as_percent_of_their_mean_size": 25.6}, "ωB97M-V on a cluster against r²SCAN+rVV10": {"on_each_member's_sign": {"agree": 2, "disagree": 0}, "on_each_pair's_order": {"agree": 1, "disagree": 0}, "mean_difference": 0.085, "mean_absolute_difference_as_percent_of_the_mean_size": 39.5, "mean_absolute_difference_in_changes_between_members_as_percent_of_their_mean_size": 7.0}}}, {"quantity": "the adsorption energy, in eV", "methods_and_checks": ["Plane-wave PAW DFT on slabs in the DFT code, with no zero-point terms. A learned potential proposed the structures, r²SCAN+rVV10 converged them, and any other method is a single point on those. This sort of step missed our check against measurements. Against 3 measured activation energies of hydrides' and HCl's sticking on Si(001) and Ge(001), with zero-point terms added and the lowest of our mechanisms for each, r²SCAN+rVV10 was off by 0.33 eV on average (98% of their mean size), and too low in each. On the same structures the error was 0.26 eV (77%) in HSE06-D3(BJ), 0.21 eV (62%) in rev-vdW-DF2, 0.19 eV (57%) in RPBE. An apparent activation energy of sticking is only a rough measure of the saddle's energy from the gas. RPBE has no dispersion term, so can put a state that dispersion binds, as it does a large adsorbed molecule, far too high. The methods' agreement is therefore also counted without it. A value “on a cluster” is a hybrid's on the slab, corrected to the named method on a cluster that is cut from it, and so isn't independent of that hybrid's."], "members": [{"member": "Ge, at two bonded surface atoms (bare Ge and bare Ge)", "r²SCAN+rVV10": -0.47, "HSE06-D3(BJ)": -0.58, "rev-vdW-DF2": -0.38, "RPBE": 0.16, "ωB97M-V on a cluster": -0.52}, {"member": "Si, at two bonded surface atoms (bare Si and bare Si)", "r²SCAN+rVV10": -0.57, "CCSD(T) on a cluster": -0.52, "HSE06-D3(BJ)": -0.67, "rev-vdW-DF2": -0.52, "RPBE": 0.07, "ωB97M-V on a cluster": -0.6}], "agreement": {"margin": 0.03, "all methods but RPBE and ωB97M-V on a cluster and CCSD(T) on a cluster": {"on_each_member's_sign": {"agree": 2, "disagree": 0}, "on_each_pair's_order": {"agree": 1, "disagree": 0}}, "all methods": {"on_each_member's_sign": {"agree": 0, "disagree": 2}, "on_each_pair's_order": {"agree": 1, "disagree": 0}}, "HSE06-D3(BJ) against r²SCAN+rVV10": {"on_each_member's_sign": {"agree": 2, "disagree": 0}, "on_each_pair's_order": {"agree": 1, "disagree": 0}, "mean_difference": -0.105, "mean_absolute_difference_as_percent_of_the_mean_size": 20.2, "mean_absolute_difference_in_changes_between_members_as_percent_of_their_mean_size": 10.0}, "rev-vdW-DF2 against r²SCAN+rVV10": {"on_each_member's_sign": {"agree": 2, "disagree": 0}, "on_each_pair's_order": {"agree": 1, "disagree": 0}, "mean_difference": 0.07, "mean_absolute_difference_as_percent_of_the_mean_size": 13.5, "mean_absolute_difference_in_changes_between_members_as_percent_of_their_mean_size": 40.0}, "RPBE against r²SCAN+rVV10": {"on_each_member's_sign": {"agree": 0, "disagree": 2}, "on_each_pair's_order": {"agree": 1, "disagree": 0}, "mean_difference": 0.635, "mean_absolute_difference_as_percent_of_the_mean_size": 122.1, "mean_absolute_difference_in_changes_between_members_as_percent_of_their_mean_size": 10.0}, "ωB97M-V on a cluster against r²SCAN+rVV10": {"on_each_member's_sign": {"agree": 2, "disagree": 0}, "on_each_pair's_order": {"agree": 1, "disagree": 0}, "mean_difference": -0.04, "mean_absolute_difference_as_percent_of_the_mean_size": 7.7, "mean_absolute_difference_in_changes_between_members_as_percent_of_their_mean_size": 20.0}}}, {"quantity": "the reaction energy, in eV", "methods_and_checks": ["Plane-wave PAW DFT on slabs in the DFT code, with no zero-point terms. A learned potential proposed the structures, r²SCAN+rVV10 converged them, and any other method is a single point on those. This sort of step missed our check against measurements. Against 3 measured activation energies of hydrides' and HCl's sticking on Si(001) and Ge(001), with zero-point terms added and the lowest of our mechanisms for each, r²SCAN+rVV10 was off by 0.33 eV on average (98% of their mean size), and too low in each. On the same structures the error was 0.26 eV (77%) in HSE06-D3(BJ), 0.21 eV (62%) in rev-vdW-DF2, 0.19 eV (57%) in RPBE. An apparent activation energy of sticking is only a rough measure of the saddle's energy from the gas. RPBE has no dispersion term, so can put a state that dispersion binds, as it does a large adsorbed molecule, far too high. The methods' agreement is therefore also counted without it. A value “on a cluster” is a hybrid's on the slab, corrected to the named method on a cluster that is cut from it, and so isn't independent of that hybrid's."], "members": [{"member": "Ge, at two bonded surface atoms (bare Ge and bare Ge)", "r²SCAN+rVV10": -1.83, "HSE06-D3(BJ)": -1.97, "rev-vdW-DF2": -1.41, "RPBE": -0.86}, {"member": "Si, at two bonded surface atoms (bare Si and bare Si)", "r²SCAN+rVV10": -2.55, "HSE06-D3(BJ)": -2.64, "rev-vdW-DF2": -2.32, "RPBE": -1.75}], "agreement": {"margin": 0.03, "all methods but RPBE": {"on_each_member's_sign": {"agree": 2, "disagree": 0}, "on_each_pair's_order": {"agree": 1, "disagree": 0}}, "all methods": {"on_each_member's_sign": {"agree": 2, "disagree": 0}, "on_each_pair's_order": {"agree": 1, "disagree": 0}}, "HSE06-D3(BJ) against r²SCAN+rVV10": {"on_each_member's_sign": {"agree": 2, "disagree": 0}, "on_each_pair's_order": {"agree": 1, "disagree": 0}, "mean_difference": -0.115, "mean_absolute_difference_as_percent_of_the_mean_size": 5.3, "mean_absolute_difference_in_changes_between_members_as_percent_of_their_mean_size": 6.9}, "rev-vdW-DF2 against r²SCAN+rVV10": {"on_each_member's_sign": {"agree": 2, "disagree": 0}, "on_each_pair's_order": {"agree": 1, "disagree": 0}, "mean_difference": 0.325, "mean_absolute_difference_as_percent_of_the_mean_size": 14.8, "mean_absolute_difference_in_changes_between_members_as_percent_of_their_mean_size": 26.4}, "RPBE against r²SCAN+rVV10": {"on_each_member's_sign": {"agree": 2, "disagree": 0}, "on_each_pair's_order": {"agree": 1, "disagree": 0}, "mean_difference": 0.885, "mean_absolute_difference_as_percent_of_the_mean_size": 40.4, "mean_absolute_difference_in_changes_between_members_as_percent_of_their_mean_size": 23.6}}}]}